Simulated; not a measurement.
{"formula": "Nb4SnGeC2", "space_group": "P-6m2", "property": "orbital make-up of the electronic states", "method": {"name": "r²SCAN, with Löwdin's projections of the states", "program": "our DFT code", "known_error": "In our tests on 61 crystals, our DFT code and VASP agreed within 0.05 eV on a centre and 1 point on a share nine times in ten, but another choice of orbitals often changes a share by 10 to 60% of itself, and typically moves a centre by 0.1 eV, or by 0.3 for an early metal's d and 0.7 for a metal's p."}, "notes": ["Our DFT code projects the states on free atoms' orbitals, made orthogonal by Löwdin's method, and our own script averages over energy, so counts and shares are approximate.", "A shell's centre is the mean energy of the middle 80% of its filled states, over all its element's atoms, and its marks are the means around their 10% and 90% points. Its count includes its share of the bonds, so a formally empty shell has one too.", "Energies are from the Fermi level, and states are counted down to −17 eV. A shell may have gaps between its marks, so its centre is a mean and needn't be a level. Weight in a distant band can pull a mark far out, and the centre too.", "Densities of states are of both spins, and are converged to about 5%, except beside narrow peaks and in dips. Those at the Fermi level are averaged over about 0.1 eV, so beside a steep edge they take in its tail.", "The rest of the states lies in shells that aren't named, such as most elements' outer s, or in no orbital, as between the atoms. Most metals' empty p shells aren't projected on, so their neighbours' counts and shares take in part of that weight.", "These states are calculated without spin–orbit coupling, which would split Sn 5p.", "The remaining notes are on the crystal's structure and ground state.", "r²SCAN puts grey tin, the reference for Sn, about 0.1 eV per atom too far below white tin, the metal (against the real difference in Mehl et al., arXiv:2010.07168). So a metal's formation energy can be about 0.1 eV too high for each Sn atom, as our fit to measured intermetallics also finds, with a wide scatter. That changes its energy above the hull only where elemental Sn is a competing phase."], "values": {"filled_shells": {"Nb 4d": {"electrons_per_atom": 4.1, "centre_eV": -3.31, "lower_mark_eV": null, "upper_mark_eV": -0.6}, "Sn 5s": {"electrons_per_atom": 1.4, "centre_eV": -8.02, "lower_mark_eV": -10.5, "upper_mark_eV": -3.7}, "Sn 5p": {"electrons_per_atom": 2.7, "centre_eV": -3.69, "lower_mark_eV": null, "upper_mark_eV": -1.4}, "Ge 4s": {"electrons_per_atom": 1.4, "centre_eV": -8.98, "lower_mark_eV": -10.5, "upper_mark_eV": -5.5}, "Ge 4p": {"electrons_per_atom": 2.8, "centre_eV": -3.16, "lower_mark_eV": -6.4, "upper_mark_eV": -0.9}, "C 2p": {"electrons_per_atom": 3.2, "centre_eV": -4.69, "lower_mark_eV": -5.9, "upper_mark_eV": -3.2}}, "states_at_the_fermi_level_per_eV_per_atom": 0.49, "mean_states_per_eV_per_atom_in_ranges_from_the_fermi_level": {"−1.5 to 0 eV": 0.41, "−0.3 to 0 eV": 0.4, "0 to 0.3 eV": 0.5, "0 to 1.5 eV": 0.51}, "shares_at_the_fermi_level_percent": {"Nb 4d": 77, "Ge 4p": 7, "Sn 5p": 6, "C 2p": 5, "Sn 5s": 1, "Ge 4s": 1, "the rest": 3}, "states_at_the_fermi_level_per_eV_per_atom_of_its_element": {"Nb 4d": 0.75, "Sn 5s": 0.05, "Sn 5p": 0.22, "Ge 4s": 0.033, "Ge 4p": 0.29, "C 2p": 0.1}}, "structure": {"cell": {"a": 3.258, "c": 13.157}, "sites": [["Nb", "2g", 0, 0, 0.3507], ["Nb", "2h", "1/3", "2/3", 0.1752], ["Sn", "1a", 0, 0, 0], ["Ge", "1d", "1/3", "2/3", 0.5], ["C", "2i", "2/3", "1/3", 0.2621]], "relaxed_in": "r²SCAN", "starting_structure": "a calculated one from the Open Quantum Materials Database"}, "ground_state": {"method": "r²SCAN", "program": "our DFT code", "energy_above_hull_meV_per_atom": 39, "magnetic_order": "none"}, "notes_on_the_results": {"notes": ["Part of Nb 4d lies far down, among the s bands, which pull its lower mark down to −8.1 eV, so that isn't given as a value.", "Part of Sn 5p lies far down, among the s bands, which pull its lower mark down to −7.9 eV, so that isn't given as a value.", "Within 1.5 eV of the Fermi level the density of states, per eV and atom and averaged over about 0.1 eV, is highest (0.65) at the upper end of that range. Within 1.5 eV of the Fermi level it is lowest (0.25) at the lower end of that range."]}, "run_times": {"this_property": ["Our DFT code, r²SCAN single point with density of states (8 atoms, 507 k-points, 2,645-point k-mesh for the density of states): 51 s on 4 vCPUs (AMD EPYC)."]}}